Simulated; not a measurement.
{"formula": "Rb2ZnBr4", "space_group": "Pnma", "property": "refractive index and optical absorption", "method": {"name": "r²SCAN+rVV10 by independent particles, moved to HSE06's gap, without excitons, local fields, phonons or spin–orbit coupling", "program": "dft", "known_error": "In our tests on 54 crystals with direct gaps over 1.2 eV, it missed the refractive index measured below the gap by 3% on average, while Abbe numbers were about a quarter too high, and absorption near the edge was often only half the measured."}, "notes": ["The onsets rest on HSE06's gap, which is too narrow in such halides, and leave out excitons, which lower a real edge and so take back part of that error. In our tests on five, that gap lay from 1.5 eV under the measured edge of absorption to 0.3 above it.", "The remaining notes are on the crystal's structure and ground state.", "The gap of a halide in r²SCAN+rVV10 is typically 25 to 35% too narrow, by our tests."], "caution": "Some of these results are doubtful; see the notes after them.", "structure": {"cell": {"a": 9.66, "b": 7.488, "c": 13.178}, "sites": [["Rb", "4c", 0.0207, 0.25, 0.1707], ["Rb", "4c", 0.3778, 0.25, 0.9163], ["Zn", "4c", 0.2741, 0.25, 0.5763], ["Br", "4c", 0.0205, 0.25, 0.9082], ["Br", "4c", 0.1849, 0.25, 0.4055], ["Br", "8d", 0.1746, 0.5079, 0.6548]], "relaxed_in": "r²SCAN+rVV10", "starting_structure": "a calculated one from the Materials Project"}, "values": {"refractive_index_at_long_wavelengths": 1.72, "electronic_permittivity": 2.96, "refractive_index_at_589_nm": 1.75, "refractive_index_at_589_nm_by_polarisation": {"along a": 1.76, "along b": 1.75, "along c": 1.74}, "birefringence_at_long_wavelengths": 0.021, "birefringence_at_589_nm": 0.022, "abbe_number": 35, "onset_of_direct_absorption_at_1_per_μm_eV": 5.05, "onset_above_band_gap_eV": 0.09, "onset_of_direct_absorption_at_10_per_μm_eV": 5.75, "direct_absorption_at_589_nm_per_μm": 0, "efficiency_of_an_ideal_solar_cell_0.5_μm_thick_by_direct_absorption_percent": 0.0}, "ground_state": {"method": "r²SCAN+rVV10", "program": "dft", "energy_above_hull_meV_per_atom": 0, "magnetic_order": "none"}, "notes_on_the_results": {"notes": ["Every transition is moved up by 0.66 eV, which makes the least direct gap 4.96 eV, as in HSE06. That is also its band gap.", "The transition across r²SCAN+rVV10's least direct gap, at Γ, is allowed: its Kane energy 2|p|²/m is 2.40 eV, as a mean over polarisations (0.00 along a, 7.2 along b and 0.00 along c).", "Some polarisation reaches 1 per μm at 4.97 eV, and at 5.35 eV all of them do, a spread of 0.38 eV. By axis, it is first reached at 5.35 eV along a, 4.97 eV along b and 5.20 eV along c.", "Up to 12 eV, the mean ε₂, smoothed by 0.1 eV, has peaks of 2.0 at 6.7 eV and 5.1 at 8.2 eV.", "Spin–orbit coupling, which is left out, narrows the band gap by 0.09 eV, and may move the onsets by as much.", "The remaining notes are on the crystal's structure and ground state.", "The crystal's relaxation began in space group Pna2_1 with 28 atoms in the primitive cell, and ended within 0.03 Å of the higher symmetry of space group Pnma."]}, "run_times": {"this_property": ["HSE06 single point with band energies (28 atoms, 8 k-points, bands at 4 k-points): 34 s on 32 vCPUs (AMD EPYC).", "r²SCAN+rVV10 single point with independent-particle optics (28 atoms, 24 k-points, 279 bands, k·p interpolation between the k-points): 48 s on 16 vCPUs (AMD EPYC).", "r²SCAN+rVV10 single point with independent-particle optics (28 atoms, 24 k-points, 1 k-point for the optics, 76 empty bands): 40 s on 16 vCPUs (AMD EPYC).", "Together these used 42 vCPU-minutes."]}}